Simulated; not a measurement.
{"property": "hyperfine couplings of a paramagnetic defect, as ESR and ENDOR would see them", "host": "α-Al₂O₃", "formula": "Al2O3", "defect": "Si on a site of Al next to an interstitial H", "symbol": "Si_Al–H_i", "charge": -1, "spin_S": "1/2", "method": "Every coupling is calculated by DFT, and not measured, in the plane-wave PAW program VASP 6.6.1 (a patched build), with the tensors as in Szász, Hornos, Marsman and Gali (Phys. Rev. B 88, 075202). Each is under its method's name: the screened hybrid HSE06; DD-PBE0, an unscreened hybrid with a share of 1/ε∞ = 0.322 of exact exchange (with ε∞ from r²SCAN in our DFT code); the meta-GGA r²SCAN; or the GGA PBEsol. With less exact exchange a trapped carrier tends to spread further. The cell has 190 sites, on r²SCAN's lattice from our DFT code, with the Γ point alone, a cutoff of 400 eV and the PAW files Al_GW, H, O and Si_GW. The starting structure and the spin came from an earlier search over sites, shapes and spins, in r²SCAN and HSE06 in our DFT code. HSE06 relaxed it at that spin, aiming at forces under 0.05 eV/Å. Each method was then made self-consistent at that one structure and spin, from HSE06's orbitals. The contact term includes VASP's perturbative term for the core's polarisation at O, which VASP finds with a GGA's potential in every method. It leaves out the frozen core's polarisation at Al and Si. The calculation is scalar-relativistic, with no spin–orbit coupling, and so has no g shift and no orbital term. It has no vibrations either. Nuclear spins, moments and abundances are from EasySpin's table, after Stone (IAEA INDC(NDS)-0658 and 0650).", "lab_check": "For nuclei other than transition-metal guests' own, the method passed its check against 73 measured couplings of 45 centres: HSE06's median error in a coupling's size was 7%, with 65 within 30%. DD-PBE0's was 7%, r²SCAN's 10% and PBEsol's 19%. HSE06's median error in 16 measured quadrupole couplings' sizes was 8%, and 58 of 71 centres had the point group of their source's model. Signs weren't checked, and many of the measured values were read from abstracts or from others' tables. Another 8 measured centres have no finished calculation.", "known_error": "In tests in HSE06 on a few centres, the largest coupling of the atom with the most spin changed by up to 7% in a cell twice as large (5 centres, in SiC, AlN, Si₃N₄ and HfO₂), by up to 3% with a higher cutoff and finer grids (9 centres), and by under 1% when relaxed further (10). In the first two of those tests, weaker couplings changed by up to 11% and 6%. All of those were at the Γ point. For five more centres in smaller cells of InGaZnO₄, In₂O₃ and ZnO, three of them at a mean-value point, the higher cutoff and finer grids changed none by over 4%. In narrower gaps the spin reaches further, and the errors are larger: for Se⁺ in Si, in PBEsol, 512 sites on a mesh changed the nearest Si's coupling by about 20%, and a weaker one by over a factor of two. Each PAW file was tested on a few small radicals or free ions, against all-electron X2C in PySCF in the same functional, with the coupling's operator by our own code. Each isotope below has VASP's error in a for the worst test with s-like spin, and for the worst with pure p or d spin, whose a comes from polarisation alone, where there was such a test. Those errors are percentages of the all-electron HSE06 value, and a positive one lies on the side away from zero. With p or d spin, much of r²SCAN's and PBEsol's difference from HSE06 in a is this error in the core's treatment, so b and the atoms' spins compare the functionals more fairly. The field gradients weren't tested in that way. Quadrupole couplings of B, Zn, Ga, Ge and In may be somewhat off. Searching 61 defects again, with three times the random moves, found a lower state at 7 of their 183 stable charges (4%).", "definitions": "Couplings are for H = S·A·I, with the state's whole spin S, and include the sign of the isotope's magnetic moment. The isotropic part a is the contact term. The axial part b is half of the dipolar principal value of largest size, so an axial tensor has a + 2b along its axis and a − b across it. At g = 2, 28.0 MHz splits a line by 1 mT. Vzz is the electric field gradient's principal value of largest size, and η is |Vxx − Vyy|/|Vzz|. In the methods other than HSE06, b and Vzz are from the principal values whose axes lie nearest to HSE06's. An atom's spin is the net spin, in electrons, of all the space that is nearer to it than to any other atom, so a vacancy's is shared among its neighbours. The parts by angular momentum are those within its PAW sphere, which misses much of a diffuse orbital and can take in some of a neighbour's. Places are in Å from the defect's middle. They and the axes are in the Cartesian frame of the primitive cell below. A small v is a vacancy.", "notes": ["The quadrupole coupling of Al may be somewhat too small, through its PAW file."], "structure_in_HSE06": {"in_words": "One H lies between the sites, with 1 Si at 1.41 Å, 1 Al at 1.77 Å and 3 O at 2.04 Å. One Si lies 0.62 Å from a 6-fold site of Al, with 1 H at 1.41 Å and 3 O at 1.80 Å. Those two atoms are 1.41 Å apart.", "atoms_as_element_x_y_z_spin": ["H 0.00 0.00 -0.70 0.01", "Si 0.00 0.00 0.70 0.55", "Al 0.00 0.00 -2.47 0.00", "O -1.78 0.10 0.48 0.07", "O 0.80 -1.60 0.48 0.07", "O 0.98 1.49 0.48 0.07", "O -0.97 -1.47 -1.74 0.00", "O 1.75 -0.10 -1.74 0.00", "O -0.79 1.57 -1.74 0.00"]}, "spin_on_all_atoms_by_element": {"HSE06": {"Al": 0.02, "H": 0.01, "O": 0.42, "Si": 0.55}, "DD-PBE0": {"Al": 0.02, "H": 0.01, "O": 0.42, "Si": 0.56}, "r²SCAN": {"Al": 0.02, "H": 0.01, "O": 0.41, "Si": 0.56}, "PBEsol": {"Al": 0.04, "H": 0.01, "O": 0.44, "Si": 0.52}}, "isotopes": {"²⁹Si": {"I": "1/2", "γ/2π_MHz/T": -8.465, "natural_abundance_percent": 4.6832, "tests_on_radicals": {"with s-like spin": {"all_electron_a_in_HSE06_MHz": -416, "VASP's_error_percent": {"HSE06": 1, "r²SCAN": -5, "PBEsol": 2}}, "with pure p spin": {"all_electron_a_in_HSE06_MHz": -145, "VASP's_error_percent": {"HSE06": 3, "r²SCAN": -15, "PBEsol": 8}}, "VASP's_error_in_b_in_HSE06_percent": -1}}, "¹H": {"I": "1/2", "γ/2π_MHz/T": 42.577, "natural_abundance_percent": 99.9885, "tests_on_radicals": {"with s-like spin": {"all_electron_a_in_HSE06_MHz": 1440, "VASP's_error_percent": {"HSE06": 0, "r²SCAN": 1, "PBEsol": 0}}}}, "¹⁷O": {"I": "5/2", "γ/2π_MHz/T": -5.774, "Q_barn": -0.0256, "natural_abundance_percent": 0.038, "tests_on_radicals": {"with s-like spin": {"all_electron_a_in_HSE06_MHz": -275, "VASP's_error_percent": {"HSE06": 3, "r²SCAN": 15, "PBEsol": 6}}, "with pure p spin": {"all_electron_a_in_HSE06_MHz": -58.8, "VASP's_error_percent": {"HSE06": 5, "r²SCAN": 69, "PBEsol": 19}}, "VASP's_error_in_b_in_HSE06_percent": 2}}, "²⁷Al": {"I": "5/2", "γ/2π_MHz/T": 11.103, "Q_barn": 0.1466, "natural_abundance_percent": 100.0, "tests_on_radicals": {"with s-like spin": {"all_electron_a_in_HSE06_MHz": 640, "VASP's_error_percent": {"HSE06": -1, "r²SCAN": -5, "PBEsol": 0}}, "with pure p spin": {"all_electron_a_in_HSE06_MHz": -118, "VASP's_error_percent": {"HSE06": 4, "r²SCAN": 11, "PBEsol": -4}}, "VASP's_error_in_b_in_HSE06_percent": 0}}}, "about_the_shells": "No symmetry was imposed on the runs. The approximate point group has those of the crystal's operations that keep the nearby atoms within 0.07 Å (0.2 Å in a flexible network, if its bonds match), and the main spins and their couplings within 15%, in HSE06 or on a mesh if one was run. Spins and tensors are averaged over it, since the supercell and its k-point often have less symmetry than the defect. Where they split like nuclei by more than that, the group found is too low. A shell is the nuclei of one element that lie about as far from the defect's middle and whose principal values match within about 5% of the largest, by symmetry or by chance. Its values are their mean, and its place, neighbours and axis are those of one of them. Only the defect's own atoms, those with the most spin and the most strongly coupled are given, and none that lies nearly as close to the defect's image in the next cell. The values are for one frozen structure, whose spin can be gathered on fewer atoms than ESR finds. A real centre that hops or tunnels between like distortions shows their average, and one on another of the host's sites may differ.", "approximate_point_group": "C3", "shells": [{"nucleus": "²⁹Si", "count": 1, "role": "the defect's own and the one with the most spin in HSE06", "place_Å": "0.00 0.00 0.70", "neighbours": "1 H at 1.41 Å and 3 O at 1.80 Å", "spin_on_each_atom": {"HSE06": 0.554, "DD-PBE0": 0.559, "r²SCAN": 0.562, "PBEsol": 0.516}, "spin_in_its_sphere_in_HSE06": {"s": 0.225, "p": 0.15, "d": 0.009}, "isotropic_a_MHz": {"HSE06": -2164, "DD-PBE0": -2194, "r²SCAN": -2134, "PBEsol": -2015}, "axial_b_MHz": {"HSE06": -53.6, "DD-PBE0": -54.9, "r²SCAN": -54.5, "PBEsol": -47.7}, "principal_values_in_HSE06_MHz": [-2271, -2110, -2110], "axis_of_b_in_HSE06": "0.00 0.00 1.00"}, {"nucleus": "¹H", "count": 1, "role": "the defect's own", "place_Å": "0.00 0.00 -0.70", "from_the_nearest_atom_with_the_most_spin_Å": 1.41, "neighbours": "1 Si at 1.41 Å and 1 Al at 1.77 Å", "spin_on_each_atom": {"HSE06": 0.005, "DD-PBE0": 0.005, "r²SCAN": 0.005, "PBEsol": 0.009}, "spin_in_its_sphere_in_HSE06": {"s": 0.003}, "isotropic_a_MHz": {"HSE06": 12.6, "DD-PBE0": 11.2, "r²SCAN": 11.1, "PBEsol": 18.1}, "axial_b_MHz": {"HSE06": 4.6, "DD-PBE0": 4.62, "r²SCAN": 4.7, "PBEsol": 4.45}, "principal_values_in_HSE06_MHz": [21.7, 7.95, 7.95], "axis_of_b_in_HSE06": "0.00 0.00 1.00"}, {"nucleus": "¹⁷O", "count": 3, "place_Å": "0.98 1.49 0.48", "from_the_nearest_atom_with_the_most_spin_Å": 1.8, "neighbours": "1 Si at 1.80 Å and 3 Al at 1.87 to 1.96 Å", "spin_on_each_atom": {"HSE06": 0.07, "DD-PBE0": 0.07, "r²SCAN": 0.068, "PBEsol": 0.068}, "spin_in_its_sphere_in_HSE06": {"s": 0.011, "p": 0.047}, "isotropic_a_MHz": {"HSE06": -99.2, "DD-PBE0": -99.5, "r²SCAN": -101, "PBEsol": -99.5}, "core's_part_of_a_in_HSE06_MHz": 7.02, "axial_b_MHz": {"HSE06": -10.8, "DD-PBE0": -11.0, "r²SCAN": -10.6, "PBEsol": -9.86}, "principal_values_in_HSE06_MHz": [-121, -88.8, -88.0], "axis_of_b_in_HSE06": "0.52 0.74 -0.44", "quadrupole_coupling_eQVzz/h_MHz": {"HSE06": 2.61, "DD-PBE0": 2.62, "r²SCAN": 2.56, "PBEsol": 2.48}, "η_in_HSE06": 0.23}, {"nucleus": "¹⁷O", "count": 3, "place_Å": "-0.81 1.35 2.78", "from_the_nearest_atom_with_the_most_spin_Å": 2.6, "neighbours": "3 Al at 1.78 to 1.88 Å", "spin_on_each_atom": {"HSE06": 0.06, "DD-PBE0": 0.059, "r²SCAN": 0.059, "PBEsol": 0.061}, "spin_in_its_sphere_in_HSE06": {"s": 0.006, "p": 0.031}, "isotropic_a_MHz": {"HSE06": -50.0, "DD-PBE0": -50.6, "r²SCAN": -54.1, "PBEsol": -49.2}, "core's_part_of_a_in_HSE06_MHz": 4.92, "axial_b_MHz": {"HSE06": -7.19, "DD-PBE0": -7.25, "r²SCAN": -7.31, "PBEsol": -7.05}, "principal_values_in_HSE06_MHz": [-64.4, -42.8, -42.8], "axis_of_b_in_HSE06": "-0.41 0.51 0.76", "quadrupole_coupling_eQVzz/h_MHz": {"HSE06": 2.98, "DD-PBE0": 3.01, "r²SCAN": 2.84, "PBEsol": 2.66}, "η_in_HSE06": 0.65}, {"nucleus": "²⁷Al", "count": 3, "place_Å": "-2.42 1.39 -0.85", "from_the_nearest_atom_with_the_most_spin_Å": 3.2, "neighbours": "6 O at 1.84 to 1.98 Å", "spin_on_each_atom": {"HSE06": 0.003, "DD-PBE0": 0.003, "r²SCAN": 0.003, "PBEsol": 0.004}, "spin_in_its_sphere_in_HSE06": {"s": 0.001, "p": 0.001, "d": 0.001}, "isotropic_a_MHz": {"HSE06": 7.85, "DD-PBE0": 7.03, "r²SCAN": 8.6, "PBEsol": 12.4}, "axial_b_MHz": {"HSE06": 0.84, "DD-PBE0": 0.82, "r²SCAN": 0.83, "PBEsol": 0.87}, "principal_values_in_HSE06_MHz": [9.52, 7.17, 6.85], "axis_of_b_in_HSE06": "0.31 -0.67 0.67", "quadrupole_coupling_eQVzz/h_MHz": {"HSE06": 1.99, "DD-PBE0": 2.01, "r²SCAN": 1.9, "PBEsol": 1.89}, "η_in_HSE06": 0.91}, {"nucleus": "²⁷Al", "count": 3, "place_Å": "-0.01 2.75 3.52", "from_the_nearest_atom_with_the_most_spin_Å": 3.94, "neighbours": "6 O at 1.78 to 1.99 Å", "spin_on_each_atom": {"HSE06": 0.002, "DD-PBE0": 0.002, "r²SCAN": 0.002, "PBEsol": 0.002}, "spin_in_its_sphere_in_HSE06": {"s": 0.001, "p": 0.001, "d": 0.001}, "isotropic_a_MHz": {"HSE06": 5.28, "DD-PBE0": 4.71, "r²SCAN": 5.74, "PBEsol": 8.44}, "axial_b_MHz": {"HSE06": 0.5, "DD-PBE0": 0.49, "r²SCAN": 0.49, "PBEsol": 0.49}, "principal_values_in_HSE06_MHz": [6.28, 5.08, 4.49], "axis_of_b_in_HSE06": "0.53 0.78 0.33", "quadrupole_coupling_eQVzz/h_MHz": {"HSE06": -5.95, "DD-PBE0": -6.01, "r²SCAN": -5.72, "PBEsol": -5.67}, "η_in_HSE06": 0.47}, {"nucleus": "²⁷Al", "count": 1, "place_Å": "0.00 0.00 3.80", "from_the_nearest_atom_with_the_most_spin_Å": 3.1, "neighbours": "6 O at 1.88 to 1.96 Å", "spin_on_each_atom": {"HSE06": 0.0, "DD-PBE0": 0.0, "r²SCAN": -0.001, "PBEsol": 0.001}, "spin_in_its_sphere_in_HSE06": {"s": -0.001, "p": -0.001, "d": -0.001}, "isotropic_a_MHz": {"HSE06": -5.49, "DD-PBE0": -5.41, "r²SCAN": -6.14, "PBEsol": -5.4}, "axial_b_MHz": {"HSE06": 0.78, "DD-PBE0": 0.79, "r²SCAN": 0.74, "PBEsol": 0.8}, "principal_values_in_HSE06_MHz": [-6.27, -6.27, -3.92], "axis_of_b_in_HSE06": "0.00 0.00 1.00", "quadrupole_coupling_eQVzz/h_MHz": {"HSE06": 2.13, "DD-PBE0": 2.15, "r²SCAN": 1.98, "PBEsol": 2.05}, "η_in_HSE06": 0.0}, {"nucleus": "¹⁷O", "count": 3, "place_Å": "-3.12 -0.12 -1.70", "from_the_nearest_atom_with_the_most_spin_Å": 3.94, "neighbours": "4 Al at 1.85 to 1.98 Å", "spin_on_each_atom": {"HSE06": 0.003, "DD-PBE0": 0.003, "r²SCAN": 0.003, "PBEsol": 0.003}, "spin_in_its_sphere_in_HSE06": {"p": 0.002}, "isotropic_a_MHz": {"HSE06": -4.64, "DD-PBE0": -4.27, "r²SCAN": -5.2, "PBEsol": -6.99}, "core's_part_of_a_in_HSE06_MHz": 0.19, "axial_b_MHz": {"HSE06": -0.44, "DD-PBE0": -0.44, "r²SCAN": -0.45, "PBEsol": -0.45}, "principal_values_in_HSE06_MHz": [-5.52, -4.22, -4.17], "axis_of_b_in_HSE06": "0.45 0.06 0.89", "quadrupole_coupling_eQVzz/h_MHz": {"HSE06": 2.32, "DD-PBE0": 2.33, "r²SCAN": 2.22, "PBEsol": 2.17}, "η_in_HSE06": 0.26}], "agreement_between_methods": {"about": "Each is against HSE06. The overlap is 1 − Σ|s − s′|/Σ(|s| + |s′|) over all atoms, and is 1 where their spins are the same. The counts and the mean are over the shells above that have a principal value of 5 MHz or more in HSE06, and the mean is of the changes' sizes, in the principal value whose axis lies nearest to that of HSE06's largest.", "DD-PBE0": {"overlap_of_the_atoms'_spins": 0.99, "shells_with_the_same_sign_of_a": "8 of 8", "same_strongest_shell": true, "mean_change_in_the_largest_principal_value_percent": 4}, "r²SCAN": {"overlap_of_the_atoms'_spins": 0.99, "shells_with_the_same_sign_of_a": "8 of 8", "same_strongest_shell": true, "mean_change_in_the_largest_principal_value_percent": 6}, "PBEsol": {"overlap_of_the_atoms'_spins": 0.96, "shells_with_the_same_sign_of_a": "8 of 8", "same_strongest_shell": true, "mean_change_in_the_largest_principal_value_percent": 22}}, "host_crystal": {"space_group": "R-3c", "primitive_cell_Å": ["-4.7596 0.0000 0.0000", "2.3798 -4.1219 0.0000", "-2.3798 1.3740 4.3321"], "supercell_matrix": [[-2, -3, -1], [0, 2, -1], [3, 0, -1]], "nearest_image_Å": 12.7}, "run_times": ["a rough start in PBEsol or PBEsol+U, an HSE06 relaxation, and the couplings in HSE06 and then in the three other methods, in VASP (191 atoms): 2,509 s on 16 vCPUs (Intel Xeon)."]}